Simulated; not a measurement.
{"formula": "W3Se2S4", "space_group": "P3m1", "property": "surface energy and band edges", "of": {"face": "(0 0 0 1)", "terminations": ["S, with W at 1.55 Å, S at 3.10 Å and Se at 6.28 Å beneath it as cut", "S, with W at 1.55 Å, S at 3.10 Å and Se at 6.87 Å beneath it as cut"]}, "method": {"name": "r²SCAN+rVV10 on a slab, with HSE06 for the band edges that are marked so", "program": "dft", "known_error": "In our tests on ten faces, ionisation energies were on average 0.4 eV off in HSE06 and 0.8 in r²SCAN, and up to 1.1 and 1.7 too low (MgO), and seven faces' affinities 0.3 and 0.4 eV off on average, and up to 0.9 and 1.2; the surface energy is untested."}, "notes": ["Layers, chains or molecules can stay where they began, with forces under the limit, so the outer atoms' moves are unsure.", "The cut breaks no bond between nearest neighbours.", "The slab's two sides differ, so its energy and stress are their means, and any pair of numbers is in the order of the terminations.", "The slab is bare and stoichiometric. A learned potential (PET-OMat) chose its cut, and r²SCAN+rVV10 relaxed it from the crystal's own positions, with its middle held. A reconstruction may have been missed.", "The remaining notes are on the crystal's structure and ground state.", "With spin–orbit coupling a gap in r²SCAN+rVV10 is usually too narrow, so it needn't be nearer the real one than the gap without."], "caution": "The crystal's structure or ground state is in some doubt; see the notes after the results.", "structure": {"cell": {"a": 3.21, "c": 19.662}, "sites": [["W", "1a", 0, 0, 0], ["W", "1a", 0, 0, 0.3569], ["W", "1b", "1/3", "2/3", 0.6729], ["Se", "1b", "1/3", "2/3", 0.0864], ["Se", "1b", "1/3", "2/3", 0.9136], ["S", "1a", 0, 0, 0.5941], ["S", "1a", 0, 0, 0.7517], ["S", "1b", "1/3", "2/3", 0.2781], ["S", "1b", "1/3", "2/3", 0.4357]], "relaxed_in": "r²SCAN+rVV10", "starting_structure": "a calculated one from the Alexandria database", "slab": {"atoms": 18, "thickness_A": 39.3, "surface_cell": {"a": 3.21, "b": 3.21, "gamma": 120.0}}}, "values": {"mean_surface_energy_J_per_m2": 0.19, "cleavage_energy_meV_per_A2": 23.9, "ionisation_energy_eV": [5.32, 5.25], "electron_affinity_eV": [4.27, 4.2], "ionisation_energy_hse06_eV": [5.45, 5.38], "electron_affinity_hse06_eV": [4.08, 4.01], "mean_tensile_surface_stress_averaged_over_directions_N_per_m": 0.0, "outer_atoms_move_out_from_slab_middle_A": [{"S": 0.0}, {"S": 0.0}]}, "ground_state": {"method": "r²SCAN+rVV10", "program": "dft", "energy_above_hull_meV_per_atom": 20, "magnetic_order": "none"}, "notes_on_the_results": {"notes": ["The values leave out spin–orbit coupling, which takes the crystal's gap from 1.05 to 0.82 eV, and can move both band edges.", "Another cut of this face gives 0.13 J/m², as the mean of its two sides.", "The remaining notes are on the crystal's structure and ground state.", "At its size, the gap in r²SCAN+rVV10 is typically 20 to 40% too narrow, by our tests, and can be under half the real one."]}, "run_times": {"this_property": ["The learned potential PET-OMat, first guess at the structure, which DFT may not use (9 atoms): 13 s on 4 vCPUs (Intel Xeon).", "The learned potential PET-OMat, screening and relaxations of candidate slabs (at most 128 atoms, 15 faces): 3.8 min on 16 vCPUs (Intel Xeon).", "r²SCAN+rVV10 single point, 8 runs: from 7 s (9 atoms, 98 k-points) to 19 s (18 atoms, 49 k-points, cell with vacuum) on 4 vCPUs (Intel Xeon), summing to 92 s.", "r²SCAN+rVV10 relaxation in a fixed cell, 2 runs (9 atoms, 25 k-points, cell with vacuum, 2 steps): 9 s each on 4 vCPUs (Intel Xeon).", "r²SCAN+rVV10 relaxation in a fixed cell, 2 runs (18 atoms, 25 k-points, cell with vacuum, 2 steps): 10 to 13 s each on 16 vCPUs (Intel Xeon).", "r²SCAN+rVV10 single point with band energies, 2 runs (18 atoms, 49 k-points, bands at 19 k-points, cell with vacuum): 10 to 15 s each on 16 vCPUs (Intel Xeon).", "r²SCAN+rVV10 single point with band energies, 2 runs (9 atoms, bands at 1 k-point): 8 s (98 k-points) and 9 s (144 k-points) on 4 vCPUs (Intel Xeon).", "HSE06 single point with band energies (9 atoms, 144 k-points, bands at 3 k-points): 53 s on 16 vCPUs (AMD EPYC).", "HSE06 single point, 2 runs (9 atoms, 16 k-points, cell with vacuum): 12 to 20 s each on 16 vCPUs (Intel Xeon).", "Together these used 1.8 vCPU-hours.", "These runs were for 2 cuts of its faces together."]}}